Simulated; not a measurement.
{"formula": "AgMg2GaTe4", "space_group": "I-42m", "property": "point defect", "of": {"defect": "F on Te's site"}, "method": {"name": "r²SCAN+rVV10 supercell at one k-point, searched from several starting structures in PBEsol, corrected for its size, and set against HSE06's band edges", "program": "VASP 6.6.1, with our DFT code for the band edges and the permittivity, and pydefect 0.10.1 for the correction", "known_error": "Twenty donors' levels were 0.15 eV from measured ones on average, but the seven deeper than 0.1 eV were 0.4 off and the worst 1.4; formation energies were 0.5 eV off for Schottky and Frenkel pairs, nearly all in halides, and a like calculation of neutral oxygen vacancies was 0.8 eV off."}, "notes": ["Charges from +1 to −1 were calculated, in a supercell of 48 atoms whose images lie 11.9 Å apart. There, at one mean-value k-point, away from Γ, VASP relaxed eleven defect structures with PBEsol, and then, with r²SCAN+rVV10, the best at each charge that the defect held. A relaxation stops, often at its first step in the second functional, once it is predicted to gain under 4 meV more in the first or 8 meV in the second, and that gain is counted. One that runs out of steps may have up to 50 meV left. The size correction (after Kumagai and Oba) uses a static permittivity of 8.9.", "F₂ is taken as no richer than at 1000 K and 1 bar, and all else is at 0 K.", "Only the nearest neighbours are listed, so longer bonds may be left out.", "The remaining notes are on the crystal's structure and ground state.", "r²SCAN+rVV10 puts Cu's and Ag's filled d levels too high, so such a compound's gap is typically 0.6 to 1.1 eV too narrow, and can close.", "With spin–orbit coupling a gap in r²SCAN+rVV10 is usually too narrow, so it needn't be nearer the real one than the gap without."], "values": {"host_band_gap_eV": 2.18, "stable_charges": [1, -1], "further_charges_may_be_stable": true, "transition_levels": [{"charges": "+1/-1", "above_valence_band_eV": 1.18, "below_conduction_band_eV": 0.99}], "formation_energy_with_fermi_level_at_valence_band_top_eV": {"+1": 0.98, "0": 2.17, "-1": 3.35}, "formation_energy_with_fermi_level_in_mid_gap_eV": 2.07, "growth_for_these_energies": {"favours_the_defect": "most", "chemical_potentials_from_elements_at_0_K_eV": {"F": -4.96, "Te": -0.37}, "in_equilibrium_with": ["the phases into which the crystal would decompose, in its place", "elemental Ag", "solid MgTe from the Materials Project", "solid AgGaTe₂ from the Materials Project", "solid MgF₂ from the Materials Project", "solid GaTe from the Materials Project"]}, "capture_of_a_carrier": {"charge_before": -1, "captures": "hole", "zero_phonon_line_eV": 1.18, "relaxation_energy_eV": 0.68, "mean_phonon_energy_meV": 12, "huang_rhys_factor": 57.9, "classical_barrier_to_nonradiative_capture_eV": 0.09, "emission_peak_if_radiative_eV": 0.5, "emission_width_at_300_K_eV": 0.45}}, "structure": {"cell": {"a": 6.403, "c": 12.398}, "sites": [["Ag", "2a", 0, 0, 0], ["Mg", "4d", 0, 0.5, 0.25], ["Ga", "2b", 0, 0, 0.5], ["Te", "8i", 0.2383, 0.2383, 0.3792]], "relaxed_in": "r²SCAN+rVV10", "starting_structure": "a calculated one from the Alexandria database"}, "ground_state": {"method": "r²SCAN+rVV10", "program": "our DFT code", "energy_above_hull_meV_per_atom": 15, "magnetic_order": "none"}, "notes_on_the_results": {"notes": ["Aligned by the mean electrostatic potential, HSE06's valence-band top lies 0.29 eV below r²SCAN+rVV10's, and its conduction-band bottom 0.16 eV above r²SCAN+rVV10's, whose gap is 1.73 eV with the supercell's settings. These values leave out spin–orbit coupling, which narrows the ground state's gap by 0.20 eV. Unless it is said below, a deep level stays put while those edges move, so its depth changes by that edge's shift.", "The level (+1/−1) takes more than one electron at once, but there the charge 0 lies 0.00 eV higher, so near that a negative U isn't shown.", "At a charge of +1, it has 2 Mg at 1.91 Å, where Te had 1 Ga at 2.63 Å, 2 Mg at 2.78 Å and 1 Ag at 2.80 Å (of which 1 Ag is now 4.36 Å away and 1 Ga is now 4.04 Å away), and lies 1.2 Å off the site, and one Ag atom has moved 0.7 Å away from the defect's site. At a charge of −1, it has 2 Mg at 1.87 to 1.90 Å, where Te had 1 Ga at 2.63 Å, 2 Mg at 2.78 Å and 1 Ag at 2.80 Å (of which 1 Ag is now 4.19 Å away and 1 Ga is now 3.15 Å away), and lies 1.4 Å off the site, and one Mg atom has moved 0.8 Å towards the defect's site.", "These energies put the crystal 15 meV per atom above its competing phases of other formulas, which is within the functional's error, so it is taken as level with them, which narrows the chemical potentials' range or fixes them.", "At a charge of −1 the defect can capture a hole from the valence-band top, which frees 1.18 eV. The atoms then move, by 10.6 amu^½ Å in mass-weighted distance, and give 0.68 eV to phonons, so the emission peaks at 0.50 eV. Of that relaxation, 0.05 eV is the correction for the cell's size, mostly for the ions' polarisation beyond it. The motion and its forces are only those within the cell. By the forces that set off that motion, the phonons' mean energy is 12 meV, and so the Huang–Rhys factor is 58. That makes the band 0.21 eV wide at half its height in the cold, and 0.45 eV at 300 K. The two states' parabolas cross 0.09 eV up, which is the classical barrier to capture without light. Any error in HSE06's gap passes into these energies. This capture is at the level (0/−1), 1.18 eV above the valence-band top and 1.00 eV below the conduction-band bottom. That isn't among the levels above, since the state at a charge of 0 misses being stable by 0.00 eV where it comes nearest. In that state, with one unpaired electron and 45% of the atoms' spin on one Ga, it has 2 Mg at 1.91 Å, where Te had 1 Ga at 2.63 Å, 2 Mg at 2.78 Å and 1 Ag at 2.80 Å (of which 1 Ag is now 4.31 Å away and 1 Ga is now 3.38 Å away), and lies 1.2 Å off the site, and one Ag atom has moved 0.7 Å away from the defect's site. Stiff modes rule the phonons' mean energy, so the Huang–Rhys factor is a lower bound. In our tests in GaN, this method's emission peaks were 0.15 to 0.9 eV too low."]}, "run_times": {"this_property": ["Our DFT code, r²SCAN single point, 2 runs (8 atoms): 10 s (36 k-points) and 12 s (147 k-points) on 4 vCPUs (AMD EPYC).", "Our DFT code, r²SCAN single point with band energies, 3 runs (8 atoms): from 8 s (36 k-points, bands at 3 k-points) to 14 s (36 k-points, bands at 39 k-points) on 4 vCPUs (AMD EPYC), summing to 35 s.", "Our DFT code, HSE06 single point with band energies (8 atoms, 75 k-points, bands at 2 k-points): 93 s on 16 vCPUs (AMD EPYC).", "Our DFT code, r²SCAN DFPT Γ-point phonons, permittivity and Born charges with their ground state (8 atoms, 75 k-points, 7×7×7 k-mesh for the density and further k-points of its own for the field's response): 78 s on 16 vCPUs (AMD EPYC).", "pydefect, finite-size charge corrections, 11 runs: 2 to 3 s each on 4 vCPUs, summing to 24 s.", "Its runs, timed or not, include those on the perfect crystal, and any on an element, but not those behind its hull of competing phases."]}}